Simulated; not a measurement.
{"formula": "Cd2PaPuO8", "space_group": "Cmmm", "property": "altermagnetism and spin splitting", "method": {"name": "r²SCAN", "program": "dft", "known_error": "Its classing of a given order agreed with a second analysis for all 137 antiferromagnets in our tests, so it is as sure as the calculated order and structure."}, "notes": ["These values belong to the calculated collinear order, which may well not be the real one, and another order would have others.", "In the calculated order, spins are opposed in half of the Pu–Pu pairs at 4.94 Å and in all at 6.89 Å. The real crystal's pattern can be another.", "The values leave out spin–orbit coupling.", "The remaining notes are on the crystal's structure and ground state.", "Few compounds of Pa have been made, so a missing competing phase is likelier than usual.", "A partly filled 5f shell has several states in r²SCAN, and a calculation can end in one that is up to 0.1 eV per atom above the lowest, with another gap and another ranking of the magnetic orders.", "The moments on plutonium are the spins alone, without the orbital moment, which opposes the spin and is usually as large or larger. The real moments on plutonium, and their order, may be quite different, or they may vanish.", "r²SCAN puts the filled 5f levels of plutonium too high and the empty ones too low, so the real gap may be much wider than r²SCAN's, as it was by 1.5 to 2 eV in our tests of three dioxides.", "With spin–orbit coupling a gap in r²SCAN is usually too narrow, so it needn't be nearer the real one than the gap without.", "r²SCAN can choose the wrong magnetic order, or give one to a crystal that really has none."], "values": {"is_altermagnet": false, "largest_spin_moment_within_a_sphere_μB": 1.11}, "structure": {"cell": {"a": 6.889, "b": 7.08, "c": 7.047}, "sites": [["Cd", "4k", 0, 0, 0.2496], ["Pa", "2b", 0.5, 0, 0], ["Pu", "2c", 0.5, 0, 0.5], ["O", "4g", 0.2081, 0, 0], ["O", "4h", 0.2239, 0, 0.5], ["O", "8n", 0, 0.3191, 0.2706]], "relaxed_in": "r²SCAN", "starting_structure": "a calculated one from the Alexandria database"}, "ground_state": {"method": "r²SCAN", "program": "dft", "energy_above_hull_meV_per_atom": 43, "magnetic_order": "antiferromagnetic"}, "notes_on_the_results": {"notes": ["It isn't an altermagnet, since a translation takes one spin's atoms to the other's, which makes the two spins' bands the same at every k-point. None of the orders that were searched is one."]}}